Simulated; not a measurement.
{"material": "amorphous SiO₂/largely crystalline HfO₂ with an oxide layer of 75% Al and 25% Hg", "family": "dipole layers between amorphous silica and largely crystalline hafnia", "design": {"dopant": "Al", "codopant": "Hg", "share": 25}, "added_cations_1e14_per_cm2": {"Al": 5.44, "Hg": 1.81}, "method": "Learned potentials made this structure. NEP89 quenched the two films, and PET-MAD relaxed them, and then, with every mass set to 25 u, melted the middle of the stack at 5000 K, held it at 3200 K for 4.5 ps, cooled it to 1400 K in 9 ps and then to 100 K, and relaxed it. r²SCAN at 500 eV (PAW, Γ point, dipole correction) then relaxed it for up to 12 steps, towards 0.12 eV/Å. Atoms tagged 0 stayed where the potentials put them, and those tagged 2 moved as one body. The undoped stacks' and crystalline oxides' values were calculated beforehand in the DFT code, with the same PAW files. A threshold shift is the vacuum step of a blank, which is the same stack with a layer of HfO₂, less this stack's.", "check_against_measurements": "This method missed its check: for six elements, differences between mean shifts were 0.32 V off, where 0.25 was allowed and predicting no change gives 0.44. That supports a large change's direction, and not its size. The other quantities are unchecked. Measured with Al alone, in other stacks: +40 mV for each 10¹⁴/cm² (Suarez-Segovia et al., IEEE Electron Device Letters), and +0.12 V for 0.56 nm of its oxide (Zheng et al., IEEE Transactions on Electron Devices, 2022). No measured shift was compared for Hg.", "limits": "There is no silicon channel, gate metal or fixed charge, and the layer was put at the interface by hand. The potentials have no explicit long-range electrostatics. PET-MAD's energies favour large dipoles more than r²SCAN's do, so it probably exaggerates differences between layers. The slab's free faces can set its gap. The melt's height is fixed by an assumed volume for each oxide, which the added thickness mostly repeats.", "note": "This is one small glass. Its step scatters from glass to glass by 0.6 to 1.2 V, depending on the layer, so only the mean of many is a prediction. A state's shares are as the DFT code divides it among the atoms, and another division would give other shares.", "zero_of_the_shifts": "The blank only adds HfO₂ to HfO₂, which should shift nothing, yet its vacuum step lies 0.26 ± 0.05 V from that of the stack with no layer, for an unknown cause. So the zero of these shifts is unsure by about that much, and those from the blank were mostly more negative than the measured ones.", "threshold_shift_of_all_cells_V": {"mean": -0.363, "standard_error": 0.088, "cells": 101, "mean_from_the_stack_with_no_layer": -0.082}, "left_out_of_the_mean_because": "the gap was under 0.2 eV", "r2SCAN": {"vacuum_step_hafnia_less_silica_eV": -2.552, "slab_gap_eV": 0.024, "highest_filled_state_shares": {"O": 0.95, "Si": 0.05, "Hf": 0.0, "Hg": 0.0, "Al": 0.0}, "lowest_empty_state_shares": {"O": 0.45, "Si": 0.02, "Hf": 0.0, "Hg": 0.5, "Al": 0.02}, "threshold_shift_V": 1.201, "largest_force_left_eV_per_angstrom": 0.093, "dopants": {"Al": {"effective_coordination_number": 4.15, "oxygen_bond_angstrom": 1.817, "share_of_its_oxygens_on_Si": 0.39, "share_of_its_oxygens_on_Hf": 0.7}, "Hg": {"effective_coordination_number": 2.88, "oxygen_bond_angstrom": 2.218, "share_of_its_oxygens_on_Si": 0.57, "share_of_its_oxygens_on_Hf": 0.29}}, "Si_O_Si_bridges": 41, "oxygens_on_one_Si": 14, "O_O_bonds": 0}, "structure_from_the_learned_potentials": {"cell_angstrom": [10.5, 10.5, 28.0], "elements": "O O O O Si O O Si O Si O Si O O O O O Si Si O O Si Si Si O Si O O O Si O O O Si Si O O O Si O Si O O Si O Si O O Si O O O O O Si O O O O O O Si O Si Si O O O Si O O Si O O Hf O O O O O Hf O Hf Hf O O O Hf Hf O Hf Hf O O Hf Hf O O O O O O O O O Hf O O Hf Hf O O O O O O O Hf O O O Hf Hf Hf O Hf Hf O O O Hf O O O Hf O O O Hf O Hf O Hf O O O O Hg O Al O Al Al Al O O O O Hg O O Al Al", "tags": "1110101011001110101010100111111101010000011100000000000110011100111100011122121222121121222221111111221212212122121121211121112222122112211121221111111111111111111", "positions_angstrom": [[1.762, 2.834, 13.037], [7.648, 8.174, 9.714], [0.942, 0.26, 12.645], [5.884, 2.443, 5.474], [8.021, 9.207, 13.746], [0.564, 1.267, 5.388], [0.923, 6.469, 9.284], [8.22, 1.629, 8.274], [8.854, 6.044, 9.288], [4.352, 5.055, 10.28], [4.979, 0.571, 7.239], [3.121, 4.092, 7.656], [5.836, 8.737, 11.593], [0.632, 1.681, 9.746], [9.422, 5.851, 13.541], [8.508, 2.124, 5.234], [8.347, 9.015, 12.158], [9.2, 8.319, 5.851], [1.51, 7.965, 9.043], [8.0, 7.351, 5.245], [5.659, 1.072, 9.713], [5.835, 0.018, 8.492], [7.298, 8.088, 11.289], [1.862, 1.843, 8.751], [3.276, 1.653, 5.605], [4.513, 7.657, 9.037], [8.568, 2.126, 9.767], [3.304, 4.868, 9.062], [10.26, 4.872, 7.429], [0.534, 1.782, 13.079], [10.376, 4.156, 10.085], [0.881, 8.97, 10.166], [7.012, 6.582, 7.522], [10.283, 5.337, 8.947], [3.934, 6.487, 6.143], [3.057, 7.959, 9.654], [9.583, 1.3, 7.47], [5.411, 6.386, 5.449], [4.66, 1.943, 6.423], [0.157, 7.94, 5.202], [6.974, 6.236, 5.92], [9.165, 9.931, 14.533], [3.163, 1.866, 9.718], [9.994, 2.621, 10.403], [1.915, 0.639, 7.659], [9.534, 1.0, 5.867], [1.792, 3.168, 7.788], [2.84, 7.321, 5.284], [8.152, 7.243, 8.482], [7.395, 0.229, 8.086], [2.162, 9.77, 5.398], [4.149, 7.168, 7.585], [7.429, 4.682, 5.602], [3.195, 5.057, 6.368], [1.643, 8.293, 5.781], [5.035, 3.581, 10.542], [5.22, 6.408, 9.852], [9.048, 9.944, 5.6], [7.467, 2.858, 7.516], [7.416, 6.615, 11.985], [3.639, 5.488, 11.653], [7.832, 6.293, 13.537], [4.41, 3.12, 7.512], [1.981, 0.748, 6.014], [4.575, 1.997, 10.486], [9.921, 2.335, 11.982], [5.355, 9.033, 8.862], [4.509, 1.267, 11.941], [7.337, 3.072, 5.908], [9.196, 7.953, 7.454], [1.437, 8.235, 7.378], [0.386, 6.468, 13.876], [8.95, 8.716, 17.22], [0.297, 3.559, 19.19], [2.065, 0.687, 22.37], [0.312, 7.085, 22.795], [4.049, 4.348, 15.137], [2.068, 9.934, 20.786], [2.337, 1.201, 17.722], [5.566, 9.941, 20.783], [9.064, 0.688, 22.368], [5.565, 7.414, 20.984], [9.092, 10.184, 18.633], [5.565, 0.691, 22.367], [7.339, 3.531, 19.131], [7.751, 7.71, 14.4], [5.565, 2.164, 20.977], [7.291, 7.405, 17.386], [7.316, 8.528, 21.266], [7.316, 4.645, 22.74], [5.565, 5.94, 22.372], [0.317, 3.273, 21.268], [3.816, 4.644, 22.743], [9.818, 0.699, 16.944], [5.543, 4.884, 18.558], [0.05, 7.506, 17.212], [5.769, 3.357, 17.183], [1.94, 3.692, 17.117], [0.431, 7.119, 15.339], [7.381, 1.324, 15.905], [0.315, 4.643, 22.74], [9.066, 7.409, 20.974], [0.257, 8.75, 19.125], [7.318, 7.088, 22.794], [7.244, 8.756, 19.123], [7.316, 3.277, 21.266], [2.065, 7.406, 20.98], [5.832, 6.133, 16.723], [3.814, 8.526, 21.27], [0.468, 2.236, 17.658], [7.316, 9.895, 22.742], [0.314, 9.893, 22.737], [7.379, 0.866, 18.562], [2.065, 2.156, 20.979], [3.813, 5.966, 18.554], [7.223, 6.056, 18.92], [3.813, 7.086, 22.798], [3.81, 2.542, 16.895], [9.066, 2.159, 20.979], [0.268, 0.838, 19.158], [3.036, 2.064, 15.214], [1.926, 10.033, 18.729], [3.815, 3.277, 21.268], [4.775, 9.978, 12.707], [3.062, 8.909, 12.373], [2.205, 4.89, 18.713], [2.065, 5.937, 22.372], [5.565, 4.692, 20.785], [3.815, 1.836, 22.794], [3.817, 9.894, 22.744], [5.69, 10.072, 18.577], [7.314, 1.838, 22.792], [9.063, 9.937, 20.784], [1.691, 8.825, 17.085], [3.02, 6.846, 12.878], [9.066, 4.686, 20.782], [0.315, 1.834, 22.798], [3.832, 3.437, 19.082], [9.007, 4.8, 18.607], [4.465, 10.226, 14.697], [9.065, 5.939, 22.366], [9.024, 3.203, 17.313], [0.316, 8.522, 21.266], [2.068, 4.685, 20.787], [10.283, 1.911, 14.534], [6.775, 5.302, 14.215], [6.186, 9.131, 16.794], [7.182, 2.838, 12.889], [4.996, 0.822, 17.103], [2.692, 3.546, 14.307], [8.901, 6.17, 17.063], [1.267, 9.238, 11.877], [6.022, 0.072, 15.657], [5.248, 5.648, 15.089], [0.51, 6.008, 18.48], [3.833, 9.293, 19.062], [0.938, 7.617, 12.791], [1.718, 5.478, 13.8], [2.983, 9.485, 15.743], [4.358, 6.957, 14.245], [6.636, 10.074, 13.929], [7.326, 2.4, 17.509], [9.086, 0.942, 15.357]]}, "structure_after_r2SCAN": {"cell_angstrom": [10.5, 10.5, 28.0], "elements": "O O O O Si O O Si O Si O Si O O O O O Si Si O O Si Si Si O Si O O O Si O O O Si Si O O O Si O Si O O Si O Si O O Si O O O O O Si O O O O O O Si O Si Si O O O Si O O Si O O Hf O O O O O Hf O Hf Hf O O O Hf Hf O Hf Hf O O Hf Hf O O O O O O O O O Hf O O Hf Hf O O O O O O O Hf O O O Hf Hf Hf O Hf Hf O O O Hf O O O Hf O O O Hf O Hf O Hf O O O O Hg O Al O Al Al Al O O O O Hg O O Al Al", "tags": "1110101011001110101010100111111101010000011100000000000110011100111100011122121222121121222221111111221212212122121121211121112222122112211121221111111111111111111", "positions_angstrom": [[1.639, 3.058, 12.858], [7.642, 8.24, 9.668], [0.888, 0.422, 12.664], [5.884, 2.443, 5.474], [7.926, 9.444, 13.654], [0.564, 1.267, 5.388], [0.884, 6.57, 9.38], [8.22, 1.629, 8.274], [8.843, 6.071, 9.322], [4.342, 5.086, 10.236], [4.979, 0.571, 7.239], [3.121, 4.092, 7.656], [5.806, 8.843, 11.545], [0.637, 1.716, 9.779], [9.437, 6.074, 13.565], [8.508, 2.124, 5.234], [8.296, 9.191, 12.094], [9.2, 8.319, 5.851], [1.497, 8.027, 9.037], [8.0, 7.351, 5.245], [5.659, 1.068, 9.722], [5.835, 0.018, 8.492], [7.269, 8.233, 11.223], [1.862, 1.843, 8.751], [3.276, 1.653, 5.605], [4.496, 7.673, 9.027], [8.548, 2.16, 9.748], [3.279, 4.898, 9.046], [10.331, 4.994, 7.42], [0.469, 1.968, 12.943], [10.393, 4.209, 10.043], [0.913, 9.123, 10.111], [7.012, 6.582, 7.522], [10.293, 5.422, 8.932], [3.934, 6.487, 6.143], [3.047, 7.946, 9.692], [9.583, 1.3, 7.47], [5.411, 6.386, 5.449], [4.66, 1.943, 6.423], [0.157, 7.94, 5.202], [6.974, 6.236, 5.92], [9.086, 10.18, 14.42], [3.168, 1.88, 9.708], [9.968, 2.695, 10.31], [1.915, 0.639, 7.659], [9.534, 1.0, 5.867], [1.792, 3.168, 7.788], [2.84, 7.321, 5.284], [8.152, 7.243, 8.482], [7.395, 0.229, 8.086], [2.162, 9.77, 5.398], [4.149, 7.168, 7.585], [7.429, 4.682, 5.602], [3.195, 5.057, 6.368], [1.643, 8.293, 5.781], [5.083, 3.643, 10.453], [5.214, 6.445, 9.865], [9.048, 9.944, 5.6], [7.467, 2.858, 7.516], [7.432, 6.778, 11.96], [3.599, 5.478, 11.618], [7.859, 6.553, 13.498], [4.41, 3.12, 7.512], [1.981, 0.748, 6.014], [4.599, 2.078, 10.414], [9.781, 2.449, 11.908], [5.329, 9.048, 8.864], [4.517, 1.463, 11.915], [7.337, 3.072, 5.908], [9.196, 7.953, 7.454], [1.437, 8.235, 7.378], [0.431, 6.71, 13.843], [8.778, 9.223, 17.029], [0.118, 4.108, 18.976], [1.897, 1.233, 22.166], [0.145, 7.632, 22.59], [3.995, 4.512, 14.955], [1.9, 10.48, 20.581], [2.23, 1.784, 17.691], [5.398, 10.487, 20.578], [8.896, 1.234, 22.164], [5.398, 7.96, 20.779], [8.935, 10.686, 18.468], [5.397, 1.237, 22.162], [7.198, 4.046, 18.92], [7.672, 7.946, 14.348], [5.397, 2.71, 20.772], [7.14, 7.896, 17.19], [7.148, 9.074, 21.062], [7.148, 5.191, 22.535], [5.397, 6.486, 22.167], [0.149, 3.819, 21.064], [3.648, 5.19, 22.538], [9.71, 1.182, 16.795], [5.397, 5.389, 18.364], [-0.09, 8.04, 17.044], [5.656, 3.841, 16.972], [1.784, 4.262, 16.947], [0.493, 7.4, 15.27], [7.265, 1.748, 15.614], [0.147, 5.189, 22.535], [8.898, 7.955, 20.769], [0.096, 9.275, 18.914], [7.15, 7.634, 22.589], [7.072, 9.284, 18.92], [7.148, 3.824, 21.061], [1.897, 7.952, 20.776], [5.752, 6.52, 16.489], [3.646, 9.072, 21.066], [0.352, 2.756, 17.501], [7.148, 10.441, 22.537], [0.146, 10.439, 22.532], [7.222, 1.372, 18.31], [1.897, 2.702, 20.774], [3.688, 6.505, 18.312], [7.072, 6.575, 18.727], [3.645, 7.632, 22.594], [3.647, 3.053, 16.733], [8.898, 2.705, 20.774], [0.102, 1.372, 18.994], [2.535, 2.479, 15.207], [1.768, 10.561, 18.533], [3.647, 3.823, 21.063], [4.742, 10.163, 12.591], [3.029, 9.108, 12.277], [2.064, 5.463, 18.521], [1.897, 6.483, 22.167], [5.397, 5.238, 20.58], [3.647, 2.382, 22.59], [3.649, 10.441, 22.539], [5.513, 10.567, 18.376], [7.146, 2.384, 22.587], [8.895, 10.483, 20.579], [1.375, 9.541, 16.78], [3.031, 7.011, 12.647], [8.898, 5.232, 20.578], [0.147, 2.38, 22.593], [3.696, 3.982, 18.834], [8.865, 5.323, 18.41], [4.321, 10.739, 14.482], [8.897, 6.485, 22.161], [8.864, 3.721, 17.076], [0.148, 9.069, 21.061], [1.9, 5.231, 20.582], [10.043, 2.24, 14.346], [6.874, 5.418, 14.155], [6.015, 9.599, 16.605], [8.189, 3.554, 13.786], [4.839, 1.316, 16.869], [2.485, 3.897, 14.136], [8.776, 6.688, 16.872], [1.256, 9.422, 11.807], [5.839, 0.503, 15.47], [5.203, 5.821, 14.949], [0.368, 6.574, 18.323], [3.659, 9.796, 18.837], [0.934, 7.789, 12.699], [1.71, 5.652, 13.733], [2.65, 10.267, 15.44], [4.402, 7.065, 13.963], [6.542, 10.295, 13.826], [7.193, 2.928, 17.362], [8.952, 1.163, 15.258]]}, "run_times": ["melt and quench of 2 cells with the learned potential PET-MAD, 64 runs (163 atoms): 2,232 to 5,127 s each on 4 vCPUs (AMD EPYC, Intel Xeon).", "r²SCAN relaxation, 123 runs (163 atoms): 96 to 1,731 s each on 16 vCPUs (AMD EPYC, Intel Xeon).", "HSE06 single point, 3 runs (163 atoms): 412 to 767 s each on 16 vCPUs (AMD EPYC, Intel Xeon)."]}